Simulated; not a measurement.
{"formula": "MgCdS2", "space_group": "P-4m2", "property": "dielectric response", "method": {"name": "r²SCAN perturbation theory, at 0 K", "program": "dft", "known_error": "In our tests against measurements, in r²SCAN, electronic permittivities of main-group and closed-shell compounds were typically 4% too high (65 crystals), and static ones under 20 were 4% off (85, mostly measured at room temperature)."}, "notes": ["The indices and the reflectance, at normal incidence, hold well below the gap and above the vibrations, and the polarisability is by Clausius and Mossotti's relation. A single permittivity is a mean over directions, and the single index and the reflectance follow from the mean electronic permittivity. The principal indices are listed lowest first, and the birefringence is their spread.", "Tensors have x along a and y in the plane of a and b, and a Born tensor is that of the atom at its site's listed position, with a row for each direction of the field. An element's sites are numbered in the structure's order.", "The listed frequencies are harmonic, at Γ and transverse, with each degenerate set given once. Stability away from Γ wasn't calculated.", "The static permittivity is for a cell that keeps its shape, so it leaves out any part from a piezoelectric strain.", "The remaining notes are on the crystal's structure and ground state.", "The gap in r²SCAN is typically 20 to 30% too narrow, by our tests."], "values": {"static_permittivity": 7.53, "electronic_permittivity": 4.53, "ionic_permittivity": 3.0, "refractive_index": 2.13, "principal_refractive_indices": [2.119, 2.133, 2.133], "birefringence": 0.014, "reflectance_below_the_gap": 0.13, "electronic_polarisability_Å3_per_formula_unit": 12.4, "static_permittivity_tensor": [[7.58, 0, 0], [0, 7.58, 0], [0, 0, 7.44]], "electronic_permittivity_tensor": [[4.55, 0, 0], [0, 4.55, 0], [0, 0, 4.49]], "born_charges_e": [{"site": "Mg", "mean": 1.97, "tensor": [[1.93, 0, 0], [0, 1.86, 0], [0, 0, 2.13]]}, {"site": "Cd", "mean": 2.07, "tensor": [[2.13, 0, 0], [0, 2.16, 0], [0, 0, 1.92]]}, {"site": "S1", "mean": -2.04, "tensor": [[-1.97, 0, 0], [0, -1.97, 0], [0, 0, -2.17]]}, {"site": "S2", "mean": -2.01, "tensor": [[-2.08, 0, 0], [0, -2.08, 0], [0, 0, -1.86]]}, {"site": "S3", "mean": -2.02, "tensor": [[-1.89, 0, 0], [0, -2.15, 0], [0, 0, -2.03]]}], "infrared_active_frequencies_cm-1": [50, 71, 115, 137, 241, 261, 265, 288, 329, 339, 361], "permittivity_that_each_adds": [0.0, 0.14, 0.0, 0.07, 1.11, 0.0, 0.65, 0.02, 0.3, 0.47, 0.25], "other_optical_frequencies_cm-1": [116, 236, 371], "highest_polar_longitudinal_frequency_cm-1": 404}, "structure": {"cell": {"a": 4.084, "c": 11.513}, "sites": [["Mg", "2g", 0, 0.5, 0.1194], ["Cd", "2g", 0, 0.5, 0.6309], ["S", "1a", 0, 0, 0], ["S", "1d", 0, 0, 0.5], ["S", "2f", 0.5, 0.5, 0.2376]], "relaxed_in": "r²SCAN", "starting_structure": "a calculated one from the Alexandria database"}, "ground_state": {"method": "r²SCAN", "program": "dft", "energy_above_hull_meV_per_atom": 19, "magnetic_order": "none"}, "notes_on_the_results": {"notes": ["Of the 3.00 that the ions add to the mean permittivity, 1.11 comes from the vibration at 241 cm⁻¹ (kinetic energy 82% S and 17% Cd), 0.65 from that at 265 cm⁻¹ (78% S and 14% Cd) and 0.47 from that at 339 cm⁻¹ (55% Mg and 45% S). The lowest vibration that adds 0.1 or more is at 71 cm⁻¹ (41% S, 32% Mg and 27% Cd), and adds 0.14. The polar vibrations' mean frequency, weighted by what each adds and taken over inverse squares, is 209 cm⁻¹.", "The lowest optical vibration's kinetic energy is 85% Cd and 14% S, and the highest one's 63% Mg and 36% S."]}, "run_times": {"this_property": ["r²SCAN DFPT Γ-point phonons, permittivity and Born charges with their ground state (8 atoms, 100 k-points, further k-points of its own for the field's response): 31 s on 16 vCPUs (AMD EPYC)."]}}